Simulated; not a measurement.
{"material": "amorphous Ta₀.₉Nb₀.₁O₂.₅ on Si", "family": "amorphous insulators on silicon, germanium and other cubic channels", "design": {"channel": "Si", "host": "Ta", "guest": "Nb", "share": 0.1, "nitrogen": 0}, "what": "one periodic stack of amorphous Ta₀.₉Nb₀.₁O₂.₅ and Si(001), with two interfaces", "formula": "Nb3Ta27O91Si88", "method": "A stack is periodic, with two abrupt interfaces on Si(001), and has no native oxide, interlayer, hydrogen or fixed charge. The insulator has just enough extra anions to take the electrons of the faces' cut bonds. The insulator was melted and quenched between the faces by the learned potential PET-MAD, with every mass set to 25 u, under restraints that keep the channel whole, its back bonds free of anions, the anions apart and the film unpolarised. Then r²SCAN relaxed it for up to about eight steps at one k-point, with the channel's inner planes held, and lined up the two sides by the potentials at their atoms. The insulator's edges are medians over 6 cells of the glass alone, which PET-MAD quenched and r²SCAN relaxed. They are from PBE0 with 1/ε∞ of exact exchange, in one snapshot of PET-MAD's zero-point and 300 K vibrations. The channel's edges are HSE06's at r²SCAN's lattice, with the valence edge raised as spin–orbit coupling raises r²SCAN's. The code is our DFT code, but for the channel's lattice and spin–orbit shift and the glass's ε∞, which are VASP's.", "check_against_measurements": {"summary": "This method failed its check, against internal photoemission from one group on 12 channels and photoemission from seven groups on silicon. Between channels, a change in the insulator's conduction edge over the channel's valence edge was 0.68 eV off (root mean square), where 0.5 was allowed and predicting no change gives 0.70. A change of insulator was 0.69 eV off for electrons, against 0.64, and 0.87 for holes, against 0.92. Without silica, both were about twice as far off as predicting no change. Against internal photoemission, the conduction edges of insulators other than silica lay 0.5 eV too low on silicon, on average, and 0.5 eV too high on germanium. Barriers for holes were 0.7 eV too high on average, and Al₂O₃'s and HfO₂'s on silicon 0.9 to 2.3 eV too high. Nine of the alloy channels weren't compared, SiGe among them. The channel's gap, which the barrier for electrons subtracts, is unchecked, as are the density, the permittivity and the bonds.", "properties": {}}, "caveats": ["The potential feels no long-range field, and it sets where the ions near the interface end up, and so the interface's dipole. Melting eight pairs again in r²SCAN moved their mean barriers by up to 0.7 eV, and the standard errors leave that out.", "A stack has a gap if r²SCAN gives it over 0.3 eV at its one k-point. The others are averaged in, and the mean is unsound if they are the majority.", "By our own rule, a cell is partly crystallised if its cations' strongest Bragg peak is over half a perfect crystal's. Glassy ones have 0.15 to 0.4 of it, and some lie between.", "The hybrid's gaps of these glasses can miss those of real films by about 2 eV either way. Silica's is 9.9 eV against a measured 8.9 (Afanas'ev and Stesmans, 2000)."], "against_photoemission": "This very pair wasn't compared. In the check's Ta₂O₅ on Si, the barrier for holes is 0.53 eV above one group's measured value. This design may miss by another amount.", "this_stack": {"electron_barrier_ev": 0.709, "hole_barrier_ev": 3.624, "r2scan_gap_at_one_k_point_ev": 0.718}, "mean_of_all_stacks": {"electron_barrier_ev": 0.449, "hole_barrier_ev": 3.884, "percent_with_a_gap": 70.0}, "partly_crystallised": false, "strongest_bragg_peak_of_the_cations": 0.24, "mean_atom_of_the_channel_faces": {"bonds_to_insulator_anions": 2.0, "bonds_to_insulator_cations": 0.0, "bonds_along_the_face": 0.0, "share_with_under_four_bonds": 0.0}, "largest_force_left_ev_angstrom": 0.682, "quench_ps": 13.8, "structure_from_learned_potential": {"lattice_angstrom": [[10.88, 0.0, 0.0], [0.0, 10.88, 0.0], [0.0, 0.0, 30.934]], "sites_fractional": [["Si", 0.0146, 0.0123, 0.4445], ["Si", 0.2344, 0.2099, 0.453], ["Si", 0.9902, 0.4828, 0.441], ["Si", 0.2732, 0.7832, 0.4381], ["Si", 0.4853, 0.979, 0.4373], ["Si", 0.7864, 0.276, 0.4384], ["Si", 0.5265, 0.5166, 0.4332], ["Si", 0.729, 0.7223, 0.4353], ["Si", 0.136, 0.3662, 0.4028], ["Si", 0.3723, 0.1243, 0.3987], ["Si", 0.1247, 0.8813, 0.3958], ["Si", 0.3739, 0.6275, 0.3964], ["Si", 0.634, 0.3707, 0.3941], ["Si", 0.8833, 0.1242, 0.3969], ["Si", 0.6263, 0.872, 0.3941], ["Si", 0.8813, 0.6209, 0.3951], ["Si", 0.0073, 0.2517, 0.3536], ["Si", 0.2498, 0.0041, 0.3517], ["Si", 0.0021, 0.7518, 0.3524], ["Si", 0.2491, 0.4968, 0.3545], ["Si", 0.4986, 0.2482, 0.3533], ["Si", 0.7526, 0.0023, 0.3527], ["Si", 0.4985, 0.7494, 0.3508], ["Si", 0.7536, 0.5003, 0.3505], ["Si", 0.125, 0.125, 0.3077], ["Si", 0.375, 0.375, 0.3077], ["Si", 0.125, 0.625, 0.3077], ["Si", 0.375, 0.875, 0.3077], ["Si", 0.625, 0.125, 0.3077], ["Si", 0.875, 0.375, 0.3077], ["Si", 0.625, 0.625, 0.3077], ["Si", 0.875, 0.875, 0.3077], ["Si", 0.0, 0.0, 0.2638], ["Si", 0.25, 0.25, 0.2638], ["Si", 0.0, 0.5, 0.2638], ["Si", 0.25, 0.75, 0.2638], ["Si", 0.5, 0.0, 0.2638], ["Si", 0.75, 0.25, 0.2638], ["Si", 0.5, 0.5, 0.2638], ["Si", 0.75, 0.75, 0.2638], ["Si", 0.125, 0.375, 0.2198], ["Si", 0.375, 0.125, 0.2198], ["Si", 0.125, 0.875, 0.2198], ["Si", 0.375, 0.625, 0.2198], ["Si", 0.625, 0.375, 0.2198], ["Si", 0.875, 0.125, 0.2198], ["Si", 0.625, 0.875, 0.2198], ["Si", 0.875, 0.625, 0.2198], ["Si", 0.0, 0.25, 0.1759], ["Si", 0.25, 0.0, 0.1759], ["Si", 0.0, 0.75, 0.1759], ["Si", 0.25, 0.5, 0.1759], ["Si", 0.5, 0.25, 0.1759], ["Si", 0.75, 0.0, 0.1759], ["Si", 0.5, 0.75, 0.1759], ["Si", 0.75, 0.5, 0.1759], ["Si", 0.125, 0.125, 0.1319], ["Si", 0.375, 0.375, 0.1319], ["Si", 0.125, 0.625, 0.1319], ["Si", 0.375, 0.875, 0.1319], ["Si", 0.625, 0.125, 0.1319], ["Si", 0.875, 0.375, 0.1319], ["Si", 0.625, 0.625, 0.1319], ["Si", 0.875, 0.875, 0.1319], ["Si", 0.9995, 0.0043, 0.0892], ["Si", 0.2546, 0.2432, 0.0872], ["Si", 0.0036, 0.5004, 0.0879], ["Si", 0.2485, 0.749, 0.0878], ["Si", 0.506, 0.9972, 0.0862], ["Si", 0.7444, 0.254, 0.0872], ["Si", 0.5007, 0.5032, 0.0878], ["Si", 0.7479, 0.748, 0.0867], ["Si", 0.1276, 0.3699, 0.0453], ["Si", 0.3877, 0.126, 0.0413], ["Si", 0.1318, 0.8873, 0.0464], ["Si", 0.3692, 0.6191, 0.0436], ["Si", 0.6312, 0.3914, 0.0419], ["Si", 0.8688, 0.123, 0.0458], ["Si", 0.6247, 0.8676, 0.0395], ["Si", 0.8826, 0.6303, 0.044], ["Si", 0.976, 0.268, 0.0051], ["Si", 0.2802, 0.9784, 0.9997], ["Si", 0.9898, 0.7812, 0.0046], ["Si", 0.2666, 0.4708, 0.9989], ["Si", 0.4899, 0.2827, 0.0001], ["Si", 0.7762, 0.9767, 0.9991], ["Si", 0.4715, 0.7571, 0.9979], ["Si", 0.7869, 0.4904, 0.9964], ["Ta", 0.0278, 0.4136, 0.8564], ["O", 0.7657, 0.5189, 0.6317], ["O", 0.4129, 0.9927, 0.7202], ["O", 0.7082, 0.9574, 0.5329], ["Ta", 0.7892, 0.5445, 0.8862], ["Ta", 0.6695, 0.8443, 0.8407], ["O", 0.3077, 0.6794, 0.9027], ["O", 0.1098, 0.5128, 0.5708], ["O", 0.5171, 0.6835, 0.9534], ["Ta", 0.7631, 0.4721, 0.6898], ["O", 0.3097, 0.2669, 0.8232], ["Ta", 0.1975, 0.2453, 0.7735], ["O", 0.5164, 0.6553, 0.5553], ["O", 0.8481, 0.6124, 0.7109], ["O", 0.7779, 0.2966, 0.6802], ["O", 0.3901, 0.5787, 0.7053], ["O", 0.6387, 0.9709, 0.8769], ["O", 0.3768, 0.3743, 0.9852], ["Ta", 0.6686, 0.5985, 0.5852], ["O", 0.1209, 0.1125, 0.4587], ["Nb", 0.2185, 0.4425, 0.6076], ["O", 0.0754, 0.7892, 0.8883], ["O", 0.4469, 0.1473, 0.6213], ["O", 0.5537, 0.6108, 0.6347], ["O", 0.7652, 0.7262, 0.5662], ["O", 0.4766, 0.4497, 0.4772], ["O", 0.3154, 0.0215, 0.5624], ["O", 0.6351, 0.4616, 0.5519], ["O", 0.4004, 0.4605, 0.8821], ["Ta", 0.1323, 0.6428, 0.9158], ["O", 0.89, 0.4052, 0.7388], ["O", 0.7214, 0.0396, 0.9561], ["O", 0.1549, 0.5565, 0.8461], ["O", 0.2282, 0.0791, 0.7662], ["Ta", 0.1248, 0.1872, 0.6499], ["O", 0.2967, 0.5815, 0.6292], ["O", 0.2486, 0.7852, 0.7507], ["O", 0.0808, 0.2346, 0.7186], ["O", 0.2334, 0.2479, 0.6018], ["O", 0.8994, 0.5407, 0.8189], ["O", 0.609, 0.0684, 0.6931], ["O", 0.6257, 0.5095, 0.8778], ["Ta", 0.2531, 0.9009, 0.6044], ["O", 0.1152, 0.2971, 0.8885], ["O", 0.0525, 0.5419, 0.4839], ["Ta", 0.8558, 0.8507, 0.5288], ["O", 0.5317, 0.7843, 0.6965], ["O", 0.4108, 0.8237, 0.6156], ["O", 0.9488, 0.9565, 0.4872], ["O", 0.2311, 0.0545, 0.8721], ["O", 0.2886, 0.2265, 0.5028], ["Ta", 0.2338, 0.6532, 0.7972], ["Nb", 0.4686, 0.6244, 0.8973], ["O", 0.2665, 0.1341, 0.6816], ["O", 0.8826, 0.3829, 0.4538], ["Nb", 0.4229, 0.6916, 0.6563], ["O", 0.9848, 0.7355, 0.5351], ["O", 0.3753, 0.5678, 0.7889], ["O", 0.3601, 0.8545, 0.9878], ["O", 0.069, 0.7153, 0.9669], ["O", 0.1348, 0.0271, 0.6225], ["O", 0.4557, 0.0232, 0.9387], ["O", 0.7675, 0.5458, 0.9476], ["Ta", 0.5856, 0.0979, 0.9208], ["O", 0.7852, 0.7745, 0.4793], ["O", 0.8636, 0.1144, 0.756], ["O", 0.2924, 0.3591, 0.7446], ["O", 0.4745, 0.3038, 0.6995], ["O", 0.5246, 0.7332, 0.8571], ["O", 0.5673, 0.2422, 0.958], ["O", 0.9896, 0.5471, 0.9021], ["O", 0.0073, 0.2152, 0.5902], ["O", 0.383, 0.8776, 0.4534], ["Ta", 0.6549, 0.116, 0.5222], ["Ta", 0.9049, 0.2356, 0.7184], ["O", 0.5244, 0.3802, 0.7923], ["O", 0.1873, 0.7778, 0.5728], ["Ta", 0.1221, 0.1323, 0.9163], ["Ta", 0.8876, 0.1098, 0.6035], ["O", 0.0108, 0.0253, 0.8948], ["O", 0.3772, 0.39, 0.5732], ["Ta", 0.4532, 0.3363, 0.8449], ["O", 0.7677, 0.712, 0.8676], ["O", 0.2406, 0.8024, 0.8299], ["Ta", 0.4479, 0.449, 0.7385], ["O", 0.6171, 0.4899, 0.7188], ["O", 0.1217, 0.374, 0.652], ["O", 0.9484, 0.7546, 0.7691], ["O", 0.0546, 0.949, 0.7229], ["O", 0.0353, 0.9674, 0.8075], ["O", 0.5192, 0.2053, 0.5429], ["O", 0.3007, 0.5773, 0.5239], ["Ta", 0.452, 0.143, 0.68], ["O", 0.1939, 0.7506, 0.4807], ["O", 0.2043, 0.5184, 0.9547], ["Ta", 0.1318, 0.6487, 0.5254], ["Ta", 0.5897, 0.9169, 0.7269], ["O", 0.539, 0.2113, 0.8716], ["Ta", 0.3552, 0.1887, 0.5606], ["Ta", 0.1293, 0.9234, 0.854], ["O", 0.9128, 0.958, 0.5787], ["Ta", 0.944, 0.5844, 0.763], ["O", 0.626, 0.6199, 0.4495], ["O", 0.2118, 0.0429, 0.9591], ["O", 0.7457, 0.2123, 0.4842], ["O", 0.8059, 0.9103, 0.8125], ["O", 0.7462, 0.1646, 0.5766], ["O", 0.0288, 0.2048, 0.962], ["Ta", 0.4537, 0.5069, 0.5344], ["O", 0.1145, 0.5702, 0.76], ["O", 0.88, 0.3747, 0.9898], ["O", 0.5774, 0.8784, 0.7865], ["O", 0.765, 0.8988, 0.7266], ["Ta", 0.9109, 0.9281, 0.7621], ["O", 0.8632, 0.3796, 0.8731], ["O", 0.2467, 0.8587, 0.6679], ["O", 0.9425, 0.133, 0.6647], ["Ta", 0.2298, 0.9334, 0.7235], ["O", 0.5492, 0.0495, 0.4774], ["O", 0.0626, 0.3209, 0.8035], ["O", 0.8849, 0.8773, 0.9864]]}, "structure_after_r2scan": {"lattice_angstrom": [[10.88, 0.0, 0.0], [0.0, 10.88, 0.0], [0.0, 0.0, 30.934]], "sites_fractional": [["Si", 0.0146, 0.0112, 0.4422], ["Si", 0.2327, 0.206, 0.4504], ["Si", 0.992, 0.4795, 0.4394], ["Si", 0.2765, 0.7829, 0.4356], ["Si", 0.4859, 0.9774, 0.4349], ["Si", 0.7883, 0.2767, 0.4378], ["Si", 0.5225, 0.5167, 0.4335], ["Si", 0.7257, 0.7171, 0.4346], ["Si", 0.1369, 0.3633, 0.4019], ["Si", 0.3727, 0.1233, 0.3976], ["Si", 0.1242, 0.8794, 0.395], ["Si", 0.3738, 0.6261, 0.395], ["Si", 0.6322, 0.37, 0.3955], ["Si", 0.8822, 0.124, 0.3962], ["Si", 0.6284, 0.8698, 0.3935], ["Si", 0.8805, 0.6187, 0.3953], ["Si", 0.0064, 0.2509, 0.3527], ["Si", 0.2491, 0.003, 0.3511], ["Si", 0.0005, 0.75, 0.352], ["Si", 0.2483, 0.4957, 0.3535], ["Si", 0.499, 0.2487, 0.3529], ["Si", 0.7522, 0.0017, 0.3521], ["Si", 0.4993, 0.749, 0.3501], ["Si", 0.7519, 0.4989, 0.3508], ["Si", 0.125, 0.125, 0.3077], ["Si", 0.375, 0.375, 0.3077], ["Si", 0.125, 0.625, 0.3077], ["Si", 0.375, 0.875, 0.3077], ["Si", 0.625, 0.125, 0.3077], ["Si", 0.875, 0.375, 0.3077], ["Si", 0.625, 0.625, 0.3077], ["Si", 0.875, 0.875, 0.3077], ["Si", 0.0, 0.0, 0.2638], ["Si", 0.25, 0.25, 0.2638], ["Si", 0.0, 0.5, 0.2638], ["Si", 0.25, 0.75, 0.2638], ["Si", 0.5, 0.0, 0.2638], ["Si", 0.75, 0.25, 0.2638], ["Si", 0.5, 0.5, 0.2638], ["Si", 0.75, 0.75, 0.2638], ["Si", 0.125, 0.375, 0.2198], ["Si", 0.375, 0.125, 0.2198], ["Si", 0.125, 0.875, 0.2198], ["Si", 0.375, 0.625, 0.2198], ["Si", 0.625, 0.375, 0.2198], ["Si", 0.875, 0.125, 0.2198], ["Si", 0.625, 0.875, 0.2198], ["Si", 0.875, 0.625, 0.2198], ["Si", 0.0, 0.25, 0.1759], ["Si", 0.25, 0.0, 0.1759], ["Si", 0.0, 0.75, 0.1759], ["Si", 0.25, 0.5, 0.1759], ["Si", 0.5, 0.25, 0.1759], ["Si", 0.75, 0.0, 0.1759], ["Si", 0.5, 0.75, 0.1759], ["Si", 0.75, 0.5, 0.1759], ["Si", 0.125, 0.125, 0.1319], ["Si", 0.375, 0.375, 0.1319], ["Si", 0.125, 0.625, 0.1319], ["Si", 0.375, 0.875, 0.1319], ["Si", 0.625, 0.125, 0.1319], ["Si", 0.875, 0.375, 0.1319], ["Si", 0.625, 0.625, 0.1319], ["Si", 0.875, 0.875, 0.1319], ["Si", 0.9963, 0.0069, 0.0892], ["Si", 0.2527, 0.2443, 0.0872], ["Si", 0.0029, 0.5005, 0.0888], ["Si", 0.2452, 0.752, 0.0878], ["Si", 0.5022, 0.9996, 0.0859], ["Si", 0.7434, 0.254, 0.0874], ["Si", 0.4981, 0.5047, 0.0877], ["Si", 0.7428, 0.7517, 0.0874], ["Si", 0.1236, 0.3693, 0.0453], ["Si", 0.3816, 0.1259, 0.0404], ["Si", 0.1268, 0.8907, 0.0461], ["Si", 0.3638, 0.6202, 0.0436], ["Si", 0.626, 0.3888, 0.0423], ["Si", 0.8644, 0.1227, 0.0448], ["Si", 0.6176, 0.869, 0.0388], ["Si", 0.8785, 0.6312, 0.0471], ["Si", 0.9713, 0.2691, 0.0052], ["Si", 0.27, 0.9829, 0.998], ["Si", 0.9804, 0.7832, 0.0078], ["Si", 0.2626, 0.4704, 0.9999], ["Si", 0.4844, 0.2818, 0.9999], ["Si", 0.7689, 0.9766, 0.9986], ["Si", 0.4599, 0.7612, 0.9981], ["Si", 0.7839, 0.491, 0.0011], ["Ta", 0.0123, 0.4226, 0.8487], ["O", 0.8056, 0.4881, 0.6228], ["O", 0.4045, 0.9875, 0.7163], ["O", 0.7089, 0.9519, 0.531], ["Ta", 0.7768, 0.5536, 0.8924], ["Ta", 0.6575, 0.8424, 0.838], ["O", 0.2914, 0.6762, 0.9012], ["O", 0.1139, 0.5053, 0.5656], ["O", 0.5026, 0.6894, 0.9525], ["Ta", 0.7454, 0.4797, 0.6832], ["O", 0.2824, 0.2675, 0.8216], ["Ta", 0.1817, 0.2513, 0.7693], ["O", 0.5166, 0.634, 0.5818], ["O", 0.8294, 0.6197, 0.7033], ["O", 0.7528, 0.2988, 0.6804], ["O", 0.4083, 0.5725, 0.6961], ["O", 0.629, 0.9708, 0.8734], ["O", 0.3725, 0.3752, 0.9846], ["Ta", 0.6975, 0.5824, 0.5873], ["O", 0.1191, 0.11, 0.4588], ["Nb", 0.2212, 0.4402, 0.6037], ["O", 0.071, 0.7946, 0.8916], ["O", 0.4443, 0.1452, 0.62], ["O", 0.6193, 0.584, 0.6471], ["O", 0.7717, 0.7212, 0.5673], ["O", 0.4668, 0.4576, 0.4784], ["O", 0.3145, 0.0166, 0.562], ["O", 0.643, 0.4782, 0.5434], ["O", 0.3906, 0.4628, 0.878], ["Ta", 0.1216, 0.6457, 0.9195], ["O", 0.8906, 0.416, 0.727], ["O", 0.7158, 0.0373, 0.9545], ["O", 0.147, 0.5446, 0.8347], ["O", 0.2181, 0.0855, 0.7632], ["Ta", 0.1204, 0.1934, 0.6469], ["O", 0.3113, 0.5703, 0.6255], ["O", 0.2385, 0.7937, 0.7477], ["O", 0.07, 0.2383, 0.7136], ["O", 0.2369, 0.2495, 0.5999], ["O", 0.9111, 0.5386, 0.8058], ["O", 0.6013, 0.0665, 0.6925], ["O", 0.6122, 0.5207, 0.8874], ["Ta", 0.2418, 0.9007, 0.6037], ["O", 0.0872, 0.2985, 0.8826], ["O", 0.063, 0.5387, 0.481], ["Ta", 0.8586, 0.8472, 0.526], ["O", 0.5382, 0.7828, 0.687], ["O", 0.3967, 0.8175, 0.6189], ["O", 0.948, 0.9515, 0.4847], ["O", 0.2181, 0.0537, 0.8698], ["O", 0.2896, 0.22, 0.5008], ["Ta", 0.2247, 0.6532, 0.7911], ["Nb", 0.4564, 0.6267, 0.8972], ["O", 0.2588, 0.1338, 0.6788], ["O", 0.8843, 0.3823, 0.4548], ["Nb", 0.4543, 0.672, 0.6449], ["O", 0.9871, 0.7289, 0.5307], ["O", 0.3727, 0.5776, 0.7809], ["O", 0.347, 0.856, 0.9864], ["O", 0.0572, 0.7117, 0.97], ["O", 0.1218, 0.0361, 0.6173], ["O", 0.4531, 0.0168, 0.9382], ["O", 0.7672, 0.5581, 0.9533], ["Ta", 0.5789, 0.0964, 0.9198], ["O", 0.7814, 0.7683, 0.479], ["O", 0.8537, 0.1189, 0.7522], ["O", 0.2828, 0.3642, 0.7422], ["O", 0.4655, 0.3021, 0.6983], ["O", 0.5125, 0.7331, 0.8561], ["O", 0.5578, 0.2403, 0.9566], ["O", 0.9856, 0.5545, 0.8971], ["O", 0.0094, 0.222, 0.5845], ["O", 0.3842, 0.8772, 0.4523], ["Ta", 0.6549, 0.11, 0.5197], ["Ta", 0.8896, 0.2396, 0.7132], ["O", 0.5036, 0.3743, 0.7926], ["O", 0.1776, 0.7755, 0.5732], ["Ta", 0.1084, 0.1371, 0.914], ["Ta", 0.8964, 0.1088, 0.598], ["O", 0.9981, 0.0282, 0.8936], ["O", 0.3807, 0.3839, 0.5688], ["Ta", 0.4295, 0.3282, 0.8438], ["O", 0.7579, 0.7107, 0.8656], ["O", 0.2199, 0.7965, 0.8269], ["Ta", 0.4448, 0.4499, 0.7369], ["O", 0.6168, 0.4779, 0.7251], ["O", 0.1201, 0.3773, 0.648], ["O", 0.9418, 0.7591, 0.761], ["O", 0.0414, 0.9598, 0.7209], ["O", 0.0222, 0.9646, 0.8065], ["O", 0.5205, 0.1988, 0.5427], ["O", 0.3169, 0.5977, 0.5301], ["Ta", 0.4465, 0.1414, 0.6784], ["O", 0.2013, 0.7479, 0.4793], ["O", 0.1971, 0.5176, 0.9555], ["Ta", 0.136, 0.6472, 0.5229], ["Ta", 0.581, 0.9107, 0.723], ["O", 0.519, 0.2059, 0.8705], ["Ta", 0.3552, 0.1834, 0.5577], ["Ta", 0.1173, 0.9223, 0.8533], ["O", 0.9166, 0.9527, 0.5749], ["Ta", 0.945, 0.5888, 0.7509], ["O", 0.6199, 0.6203, 0.4511], ["O", 0.2034, 0.0475, 0.9566], ["O", 0.7463, 0.2092, 0.483], ["O", 0.7946, 0.9058, 0.8093], ["O", 0.7514, 0.1596, 0.5735], ["O", 0.0223, 0.2107, 0.9606], ["Ta", 0.4594, 0.5081, 0.5365], ["O", 0.117, 0.58, 0.748], ["O", 0.8755, 0.3767, 0.9899], ["O", 0.5684, 0.8706, 0.7826], ["O", 0.7562, 0.9005, 0.7236], ["Ta", 0.9003, 0.932, 0.7594], ["O", 0.8422, 0.4043, 0.8677], ["O", 0.2183, 0.8753, 0.665], ["O", 0.9334, 0.1442, 0.6595], ["Ta", 0.2177, 0.9414, 0.721], ["O", 0.5474, 0.0473, 0.4759], ["O", 0.0416, 0.3187, 0.7977], ["O", 0.8776, 0.876, 0.9864]]}, "definitions": "The barrier for holes is the channel's valence edge less the insulator's, and that for electrons is the insulator's conduction edge less the channel's. By our own rule, the glass's valence edge passes over one filled level for every 20 anions, which in oxides usually puts it 0.2 to 0.7 eV under the highest, and with nitrogen can put it further. Its conduction edge passes over up to as many empty levels that are spread over fewer than ten atoms.", "run_times": ["r²SCAN and HSE06 on the channel's crystal in our DFT code (8 atoms): 26 s on 16 vCPUs (Intel Xeon).", "melt, quench and vibrations of the glass with PET-MAD, 6 runs (98 atoms): 965 to 2,458 s each on 4 vCPUs (AMD EPYC, Intel Xeon).", "r²SCAN relaxation of the glass in our DFT code, 6 runs (98 atoms): 195 to 579 s each on 16 vCPUs (AMD EPYC, Intel Xeon).", "levels of the glass in our DFT code, once with HSE06 and twice with dielectric-dependent PBE0, 6 runs (98 atoms): 255 to 442 s each on 16 vCPUs (AMD EPYC, Intel Xeon).", "melt and quench of the insulator on the channel with PET-MAD, 10 runs (209 atoms): 498 to 1,234 s each on 16 vCPUs (AMD EPYC, Intel Xeon).", "r²SCAN relaxation of the stack in our DFT code, 10 runs (209 atoms): 103 to 604 s each on 16 vCPUs (AMD EPYC, Intel Xeon)."]}